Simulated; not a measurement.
{"formula": "Nb3Cr3C", "space_group": "Fd-3m", "property": "optical response and colour of a metal", "method": {"name": "r²SCAN", "program": "dft", "known_error": "In our tests on 21 metals, its reflectance near 633 nm missed the measured one by 4 percentage points in the median, but by 19 to 28 in copper, TiN and AuAl₂, and in an earlier test by 38 in VN."}, "notes": ["The spectrum is that of independent particles, without local fields or spin–orbit coupling. The free electrons' damping isn't calculated, but taken as 0.1 eV. The transitions between bands are smeared by 0.1 eV, and their lifetimes, which would smooth peaks and dips, are left out.", "A reflectance is a flat surface's at normal incidence, and the colour is that of its mirror reflection in daylight. They and ε are means over polarisations. The film is free-standing and has that mean ε, and the sunlight is AM1.5G. The sphere is far smaller than the wavelength, and a value for a range is a mean over photon energy.", "The remaining notes are on the crystal's structure and ground state.", "r²SCAN puts the magnetic metals Cr, Fe and Co too low in energy beside many of their compounds, so one that has been made can seem unstable, most of all where that element is among its competing phases."], "caution": "Some of these results are doubtful; see the notes after them.", "structure": {"origin_choice": 2, "cell": {"a": 11.498}, "sites": [["Nb", "48f", 0.4326, 0.125, 0.125], ["Cr", "16c", 0, 0, 0], ["Cr", "32e", 0.2034, 0.2034, 0.2034], ["C", "16d", 0.5, 0.5, 0.5]], "relaxed_in": "r²SCAN", "starting_structure": "a calculated one from the Materials Project"}, "values": {"unscreened_plasma_energy_of_free_electrons_eV": null, "lowest_plasmon_eV": null, "interband_onset_eV": null, "reflectance_percent": {"450 nm": 57, "550 nm": 62, "633 nm": 62, "650 nm": 62}, "permittivity_at_633_nm": {"ε1": 3.4, "ε2": 37}, "interband_ε2": {"0.5 eV": 88, "0.75 eV": 100, "1 eV": 62, "1.25 eV": 39, "1.5 eV": 40, "2 eV": 36, "3 eV": 21, "5 eV": 10}, "colour_CIELAB": {"L*": 82, "a*": 0, "b*": 3, "C*": 3}, "sunlight_absorbed_by_an_opaque_piece_percent": 38, "daylight_through_a_10_nm_film_percent": 13, "absorption_of_a_small_sphere_in_water_um2_per_um3": {"400 to 700 nm": 9.7, "700 to 1350 nm": 3.2}, "mean_interband_ε2_from_800_to_2500_nm": 65}, "ground_state": {"method": "r²SCAN", "program": "dft", "energy_above_hull_meV_per_atom": 139, "magnetic_order": "none"}, "notes_on_the_results": {"notes": ["In this method it is a semimetal, whose few free carriers depend on how the Fermi level is smeared. Their plasma energy comes out about 1.2 eV, which is too rough to count as a value, and the plasmon gets none either.", "Up to 8 eV, the mean ε₂ of the transitions between bands has a local peak of 106 at 0.7 eV. It is already over 1 at 0.3 eV, the lowest energy that is looked at, so no onset is given.", "The absorption of a small sphere of it in water has no strong, clear peak between 0.5 and 5 eV, but rises to 50 μm² per μm³ by 5 eV. The sphere's plasmon needs ε₁ near −3.5 and a small ε₂."]}, "run_times": {"this_property": ["r²SCAN single point with independent-particle optics (28 atoms, 6×6×6 k-mesh, 238 empty bands): 16 min on 16 vCPUs (AMD EPYC)."]}}